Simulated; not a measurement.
{"formula": "Sc2Pt4AlSn", "space_group": "Amm2", "property": "electric field gradients and quadrupole couplings", "method": {"name": "r²SCAN", "program": "dft", "known_error": "These runs use's own PAW data, which differ from the ground state's."}, "notes": ["The gradients are for atoms at rest. Vzz is the tensor's principal value of largest size. A coupling is the size of eQVzz/h, for the isotope's tabulated quadrupole moment Q (Stone, IAEA, INDC(NDS)-0833, 2021). A site's number counts its element's sites in the structure's order.", "Spin–orbit coupling is left out, which can move the gradients at and beside Pt and Sn. In our tests it moved some heavy elements' by next to nothing, and Bi's in Bi₂Se₃ by over half."], "caution": "Some of these results are doubtful; see the notes after them.", "structure": {"cell": {"a": 7.267, "b": 3.463, "c": 11.155}, "sites": [["Sc", "2a", 0, 0, 0], ["Sc", "2b", 0.5, 0, 0.0566], ["Pt", "4c", 0.1933, 0, 0.6559], ["Pt", "4c", 0.2875, 0, 0.41], ["Al", "2a", 0, 0, 0.2721], ["Sn", "2b", 0.5, 0, 0.7843]], "relaxed_in": "r²SCAN", "starting_structure": "a calculated one from the Open Quantum Materials Database"}, "values": {"sites": {"Sc1": {"Vzz_1e21_V_per_m2": 2.53, "asymmetry": 0.28, "isotope": "45Sc", "quadrupole_coupling_size_MHz": 13.5, "highest_NQR_line_MHz": 2.86}, "Sc2": {"Vzz_1e21_V_per_m2": 2.21, "asymmetry": 0.16, "isotope": "45Sc", "quadrupole_coupling_size_MHz": 11.8, "highest_NQR_line_MHz": 2.52}, "Pt1": {"Vzz_1e21_V_per_m2": -28.9, "asymmetry": 0.78, "Vzz_axis": "at 50° to its shortest bond (to Al)"}, "Pt2": {"Vzz_1e21_V_per_m2": 17.9, "asymmetry": 0.85, "Vzz_axis": "along b"}, "Al": {"Vzz_1e21_V_per_m2": -1.08, "asymmetry": 0.93, "isotope": "27Al", "quadrupole_coupling_size_MHz": 3.84, "highest_NQR_line_MHz": 1.03}, "Sn": {"Vzz_1e21_V_per_m2": 15.9, "asymmetry": 0.2}}}, "ground_state": {"method": "r²SCAN", "program": "dft", "energy_above_hull_meV_per_atom": 87, "magnetic_order": "none"}, "notes_on_the_results": {"notes": ["By Löwdin's projections in the DFT code, Pt1's d orbitals hold 9.05 electrons, and dxy + dx²−y² − (dxz + dyz)/2 − dz² is +0.08, with z along the axis of Vzz; Pt2's d orbitals hold 9.06 electrons, and dxy + dx²−y² − (dxz + dyz)/2 − dz² is −0.05, with z along the axis of Vzz. These counts move charge from anions to cations, so they compare only between sites with like neighbours, and to about 0.03 electron. A positive imbalance makes Vzz more positive, but uneven p orbitals, which aren't counted, often outweigh it.", "The gradient at Pt1 and Pt2 is what is left of large parts that cancel.", "At Sc1, Sc2, Al and Sn, a coarser mesh of k-points may change the gradient by up to a quarter, or by 0.04 × 10²¹ V/m² where it is small.", "We haven't compared a gradient at Pt1 and Pt2 with measurement, so the known error doesn't cover it.", "Where the asymmetry is near 1, Vzz's sign and axis say little."]}, "run_times": {"this_property": ["r²SCAN single point with electric field gradients (8 atoms, 3,024 k-points): 3.0 min on 4 vCPUs (Intel Xeon).", "r²SCAN single point with electric field gradients on a coarser k-mesh as a check (8 atoms, 1,296 k-points): 78 s on 4 vCPUs (Intel Xeon).", "r²SCAN single point (8 atoms, 750 k-points): 64 s on 4 vCPUs (AMD EPYC).", "Together these used 21 vCPU-minutes."]}}